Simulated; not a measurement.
{"formula": "V6MnSi", "space_group": "Pm-3", "property": "magnetocrystalline anisotropy and orbital moments", "method": {"name": "r²SCAN with spin–orbit coupling, by second variation with a local stand-in for r²SCAN's exchange–correlation kernel in the spins' response", "program": "dft", "known_error": "We haven't tested its orbital moments against measurements."}, "notes": ["Orbital moments are means over a site's atoms, within atomic spheres, in second variation, and positive where parallel to the atom's spin.", "The finest k-mesh has 432 points, with 67 empty bands and a smearing of 0.1 eV.", "The remaining notes are on the crystal's structure and ground state.", "r²SCAN can give a metal moments that are too large, or that the real one lacks, and can choose the wrong order."], "structure": {"cell": {"a": 4.681}, "sites": [["V", "6f", 0.247, 0, 0.5], ["Mn", "1a", 0, 0, 0], ["Si", "1b", 0.5, 0.5, 0.5]], "relaxed_in": "r²SCAN", "starting_structure": "a calculated one from the Alexandria database"}, "values": {"anisotropy_constant_MJ_per_m3": null, "orbital_moments_μB": {"spins along a": {"V": -0.005}}}, "ground_state": {"method": "r²SCAN", "program": "dft", "energy_above_hull_meV_per_atom": 30, "magnetic_order": "ferrimagnetic"}, "notes_on_the_results": {"notes": ["Spin–orbit coupling is added to the collinear state by second variation. In r²SCAN the spin moments within atomic spheres are V −0.27, Mn 2.25 μB.", "The crystal and its order are cubic, so to second order in the coupling no direction is favoured. The fourth-order constant that is left isn't calculated. In a metal it is usually some hundredths of a MJ/m³, but can be much more where an atom has a large orbital moment."]}, "run_times": {"this_property": ["r²SCAN single point with force-theorem magnetic anisotropy (8 atoms, 432 k-points, spin-polarised): 43 s on 4 vCPUs (AMD EPYC)."]}}